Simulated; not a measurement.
{"formula": "Rb2CO3", "space_group": "P2_1/c", "property": "band gap under pressure", "method": {"name": "r²SCAN, from cells of slightly less and more volume with the shape and atoms relaxed, at 0 K", "program": "dft", "known_error": "In our tests of r²SCAN on nine mostly stiff crystals without moments, the gap's dE/d ln V was on average 1.0 eV from the measured one and its dE/dP 7 meV per GPa, though a soft crystal's error per GPa can be many times that."}, "notes": ["The remaining notes are on the crystal's structure and ground state.", "The gap in r²SCAN is typically 20 to 30% too narrow, by our tests."], "structure": {"cell": {"a": 5.866, "b": 10.044, "c": 7.399, "beta": 98.32}, "sites": [["Rb", "4e", 0.2371, 0.2258, 0.474], ["Rb", "4e", 0.2596, 0.5824, 0.3102], ["C", "4e", 0.2521, 0.5823, 0.7401], ["O", "4e", 0.089, 0.6332, 0.8177], ["O", "4e", 0.2379, 0.0397, 0.1826], ["O", "4e", 0.4301, 0.6528, 0.7164]], "relaxed_in": "r²SCAN", "starting_structure": "a measured one from the Crystallography Open Database"}, "values": {"gap_slope_with_pressure_meV_per_GPa": 337, "gap_slope_with_log_volume_eV": -6.31, "least_direct_gap_slope_with_log_volume_eV": -6.4, "hydrostatic_bulk_modulus_GPa": 18.7}, "ground_state": {"method": "r²SCAN", "program": "dft", "energy_above_hull_meV_per_atom": 0, "band_gap_eV": 4.16, "magnetic_order": "none"}, "notes_on_the_results": {"notes": ["With 2% less and more volume (steps of 0.02 in ln V), and the shape and atoms relaxed, the pressure changes by +0.39 and −0.36 GPa, which is a bulk modulus of 18.7 GPa. Each 1% of volume changes a by 0.12%, b by −0.07% and c by 0.88%, and the angles too.", "The r²SCAN gap changes by +125 meV when squeezed and by −128 meV when stretched, so dE/d ln V is −6.31 eV and dE/dP is 337.3 meV per GPa.", "The least direct gap changes by +128 meV when squeezed and by −128 meV when stretched, so its dE/d ln V is −6.40 eV and its dE/dP is 342.2 meV per GPa."]}, "run_times": {"this_property": ["r²SCAN relaxation in a fixed cell, 9 runs (24 atoms, 90 k-points): from 18 s (2 steps) to 37 s (5 steps) on 16 vCPUs (AMD EPYC), summing to 3.9 min.", "r²SCAN single point with band energies, 3 runs (24 atoms, 24 k-points, bands at 28 k-points): 8 to 15 s each on 16 vCPUs (AMD EPYC), summing to 35 s.", "Together these used 71 vCPU-minutes."]}}